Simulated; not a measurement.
{"material": "amorphous SiO₂/largely crystalline HfO₂ with an oxide layer of 75% V and 25% Sr", "family": "dipole layers between amorphous silica and largely crystalline hafnia", "design": {"dopant": "V", "codopant": "Sr", "share": 25}, "added_cations_1e14_per_cm2": {"Sr": 1.81, "V": 5.44}, "method": "Learned potentials made this structure. NEP89 quenched the two films, and PET-MAD relaxed them, and then, with every mass set to 25 u, melted the middle of the stack at 5000 K, held it at 3200 K for 4.5 ps, cooled it to 1400 K in 9 ps and then to 100 K, and relaxed it. r²SCAN at 500 eV (PAW, Γ point, dipole correction) then relaxed it for up to 12 steps, towards 0.12 eV/Å. Atoms tagged 0 stayed where the potentials put them, and those tagged 2 moved as one body. The undoped stacks' and crystalline oxides' values were calculated beforehand in the DFT code, with the same PAW files. A threshold shift is the vacuum step of a blank, which is the same stack with a layer of HfO₂, less this stack's.", "check_against_measurements": "This method missed its check: for six elements, differences between mean shifts were 0.32 V off, where 0.25 was allowed and predicting no change gives 0.44. That supports a large change's direction, and not its size. The other quantities are unchecked. Measured with Sr alone, in other stacks: the most negative of five caps of unknown dose (Kirsch et al., Applied Physics Letters, 2008), whose shifts were 0.25 to 0.6 V in size (Sivasubramani et al., VLSI Symposium 2007). No measured shift was compared for V.", "limits": "There is no silicon channel, gate metal or fixed charge, and the layer was put at the interface by hand. The potentials have no explicit long-range electrostatics. PET-MAD's energies favour large dipoles more than r²SCAN's do, so it probably exaggerates differences between layers. The slab's free faces can set its gap. The melt's height is fixed by an assumed volume for each oxide, which the added thickness mostly repeats.", "note": "This is one small glass. Its step scatters from glass to glass by 0.6 to 1.2 V, depending on the layer, so only the mean of many is a prediction. A state's shares are as the DFT code divides it among the atoms, and another division would give other shares.", "zero_of_the_shifts": "The blank only adds HfO₂ to HfO₂, which should shift nothing, yet its vacuum step lies 0.26 ± 0.05 V from that of the stack with no layer, for an unknown cause. So the zero of these shifts is unsure by about that much, and those from the blank were mostly more negative than the measured ones.", "threshold_shift_of_all_cells_V": {"mean": -0.378, "standard_error": 0.071, "cells": 126, "mean_from_the_stack_with_no_layer": -0.111}, "r2SCAN": {"vacuum_step_hafnia_less_silica_eV": -0.668, "slab_gap_eV": 2.252, "highest_filled_state_shares": {"Si": 0.0, "O": 0.94, "Hf": 0.05, "V": 0.01, "Sr": 0.0}, "lowest_empty_state_shares": {"Si": 0.0, "O": 0.26, "Hf": 0.04, "V": 0.7, "Sr": 0.0}, "threshold_shift_V": -0.573, "largest_force_left_eV_per_angstrom": 0.421, "dopants": {"Sr": {"effective_coordination_number": 4.56, "oxygen_bond_angstrom": 2.398, "share_of_its_oxygens_on_Si": 0.2, "share_of_its_oxygens_on_Hf": 0.7}, "V": {"effective_coordination_number": 3.74, "oxygen_bond_angstrom": 1.713, "share_of_its_oxygens_on_Si": 0.13, "share_of_its_oxygens_on_Hf": 0.57}}, "Si_O_Si_bridges": 45, "oxygens_on_one_Si": 6, "O_O_bonds": 0}, "structure_from_the_learned_potentials": {"cell_angstrom": [10.5, 10.5, 30.0], "elements": "Si Si O O O O Si Si O Si Si Si O O Si O O O O O Si Si Si O Si Si O O Si Si O Si O O O O O Si Si O O O O O O O O O O O Si O Si O O O Si O O O Si O O O O O O O O Si Si O O O O O Hf Hf Hf O O O Hf O O O O O Hf O Hf O Hf O O O O Hf O O Hf O Hf Hf Hf O O Hf Hf O Hf O O O O O Hf O O O O O Hf Hf Hf O Hf O Hf O O O O O O Hf O O O O O Hf O Hf O V O O O O Sr O V O Sr O O O V V O O O V O O O V O", "tags": "1110111010001000001010101001111100010000111001100100101001011110011001011121111112121222212121211222122211121122221211122121211222111122222211211111111111111111111111111", "positions_angstrom": [[1.701, 10.423, 12.429], [8.152, 1.022, 9.308], [4.375, 5.378, 10.33], [2.651, 1.291, 7.343], [4.626, 0.847, 16.296], [6.916, 9.548, 12.191], [4.713, 6.716, 11.226], [8.625, 1.405, 6.234], [8.61, 7.444, 12.642], [2.862, 2.906, 7.274], [1.826, 6.92, 8.626], [10.411, 3.842, 6.184], [3.952, 6.703, 12.629], [6.499, 3.457, 7.507], [7.624, 4.631, 7.551], [4.256, 3.054, 6.352], [7.015, 5.874, 6.727], [8.949, 10.359, 5.811], [6.236, 6.922, 11.631], [7.37, 8.236, 5.685], [10.189, 0.844, 11.639], [3.783, 0.12, 7.381], [3.008, 4.561, 10.061], [3.461, 9.398, 6.35], [7.411, 8.023, 11.814], [7.291, 8.768, 8.892], [8.755, 1.414, 7.877], [8.105, 3.986, 13.492], [9.435, 3.595, 12.644], [7.762, 3.905, 10.343], [9.464, 1.967, 12.573], [4.314, 5.754, 13.94], [2.096, 7.242, 5.48], [6.136, 8.044, 8.002], [7.091, 1.838, 5.748], [2.802, 5.066, 13.928], [9.135, 4.276, 7.097], [0.604, 6.722, 5.968], [6.324, 7.329, 6.538], [3.176, 3.6, 8.732], [1.265, 1.327, 11.632], [0.116, 9.85, 12.229], [7.528, 2.363, 9.928], [7.843, 4.937, 9.115], [9.776, 2.42, 5.602], [7.886, 8.109, 10.224], [1.692, 8.282, 9.516], [1.421, 3.504, 6.767], [3.222, 7.095, 7.803], [9.201, 4.155, 11.104], [3.409, 7.758, 6.325], [8.639, 8.682, 7.932], [6.562, 3.704, 12.932], [4.869, 7.239, 5.816], [4.234, 7.948, 10.306], [10.0, 7.893, 5.703], [8.78, 8.806, 6.284], [2.734, 9.713, 11.409], [7.026, 10.352, 9.139], [6.594, 4.198, 11.381], [1.984, 4.001, 13.039], [6.358, 2.091, 12.907], [1.839, 5.699, 9.714], [5.224, 0.85, 7.156], [3.758, 9.966, 8.842], [0.347, 4.392, 12.974], [2.509, 3.914, 11.479], [0.204, 5.249, 5.347], [0.657, 6.54, 7.585], [3.114, 9.047, 10.009], [5.748, 2.313, 6.635], [9.38, 0.594, 10.274], [0.402, 5.789, 20.917], [6.485, 9.206, 17.217], [7.691, 2.306, 24.648], [4.034, 5.798, 17.377], [4.522, 3.97, 20.548], [2.028, 2.13, 19.188], [4.407, 7.534, 20.464], [5.812, 3.656, 18.968], [8.71, 2.325, 20.612], [2.441, 5.811, 24.641], [7.175, 9.296, 19.38], [10.132, 2.309, 24.59], [4.868, 3.53, 16.181], [7.693, 5.805, 24.643], [2.434, 9.31, 24.645], [10.086, 7.562, 22.634], [8.837, 7.558, 24.22], [3.226, 0.555, 18.935], [6.25, 9.306, 23.12], [0.781, 2.352, 20.964], [8.838, 0.555, 24.222], [5.988, 2.278, 21.014], [7.364, 4.052, 22.831], [7.02, 1.546, 17.083], [8.685, 9.285, 20.82], [3.584, 0.557, 24.22], [4.837, 0.556, 22.636], [7.366, 0.554, 22.834], [9.808, 0.514, 20.505], [4.837, 7.555, 22.634], [3.585, 7.559, 24.217], [3.587, 4.058, 24.222], [7.201, 2.089, 19.212], [4.668, 0.038, 13.353], [1.684, 4.372, 16.327], [1.001, 5.811, 23.114], [4.93, 7.59, 16.975], [0.603, 7.81, 18.937], [6.251, 5.805, 23.119], [7.365, 7.557, 22.832], [4.837, 4.056, 22.637], [10.088, 0.557, 22.635], [6.893, 0.086, 14.8], [10.134, 5.81, 24.588], [2.85, 10.378, 15.806], [8.334, 5.03, 19.988], [8.454, 3.314, 18.019], [2.115, 7.561, 22.826], [2.116, 0.56, 22.829], [5.942, 9.281, 21.015], [6.25, 2.303, 23.12], [1.94, 9.349, 19.024], [0.998, 9.31, 23.115], [8.406, 0.402, 19.0], [4.5, 0.488, 20.56], [10.129, 9.31, 24.59], [1.001, 2.309, 23.117], [2.44, 2.31, 24.646], [6.03, 5.82, 20.837], [3.356, 3.667, 18.611], [3.483, 5.733, 20.472], [3.386, 2.3, 20.772], [4.876, 9.306, 24.588], [8.838, 4.054, 24.218], [4.882, 2.306, 24.594], [4.883, 5.81, 24.594], [7.686, 9.306, 24.653], [2.116, 4.059, 22.831], [3.365, 9.256, 20.738], [9.953, 3.961, 20.565], [10.087, 4.055, 22.632], [9.978, 7.674, 20.505], [2.051, 10.367, 13.962], [4.762, 4.266, 17.57], [5.843, 7.617, 19.04], [8.282, 7.427, 19.245], [6.612, 5.638, 17.774], [9.716, 5.435, 17.042], [10.367, 6.844, 11.45], [0.664, 0.605, 19.051], [7.117, 6.067, 19.312], [1.689, 9.563, 17.055], [1.87, 5.864, 18.413], [5.892, 0.475, 19.135], [5.362, 4.539, 13.565], [4.923, 6.547, 15.158], [6.211, 0.331, 13.233], [1.423, 2.916, 15.678], [10.183, 2.821, 15.827], [0.709, 9.334, 20.979], [3.442, 7.957, 18.543], [9.839, 3.865, 17.3], [0.492, 3.688, 18.75], [1.996, 2.676, 13.982], [2.076, 1.788, 16.767], [6.199, 0.293, 16.439], [4.032, 8.854, 15.868]]}, "structure_after_r2SCAN": {"cell_angstrom": [10.5, 10.5, 30.0], "elements": "Si Si O O O O Si Si O Si Si Si O O Si O O O O O Si Si Si O Si Si O O Si Si O Si O O O O O Si Si O O O O O O O O O O O Si O Si O O O Si O O O Si O O O O O O O O Si Si O O O O O Hf Hf Hf O O O Hf O O O O O Hf O Hf O Hf O O O O Hf O O Hf O Hf Hf Hf O O Hf Hf O Hf O O O O O Hf O O O O O Hf Hf Hf O Hf O Hf O O O O O O Hf O O O O O Hf O Hf O V O O O O Sr O V O Sr O O O V V O O O V O O O V O", "tags": "1110111010001000001010101001111100010000111001100100101001011110011001011121111112121222212121211222122211121122221211122121211222111122222211211111111111111111111111111", "positions_angstrom": [[1.701, 10.378, 12.387], [8.122, 1.033, 9.299], [4.375, 5.307, 10.363], [2.651, 1.291, 7.343], [4.027, 0.452, 16.342], [6.665, 9.582, 12.07], [4.661, 6.662, 11.237], [8.625, 1.405, 6.234], [8.446, 7.64, 12.808], [2.862, 2.906, 7.274], [1.826, 6.92, 8.626], [10.411, 3.842, 6.184], [3.836, 6.555, 12.617], [6.499, 3.457, 7.507], [7.624, 4.631, 7.551], [4.256, 3.054, 6.352], [7.015, 5.874, 6.727], [8.949, 10.359, 5.811], [6.156, 6.903, 11.735], [7.37, 8.236, 5.685], [10.175, 0.852, 11.648], [3.783, 0.12, 7.381], [2.973, 4.549, 10.062], [3.461, 9.398, 6.35], [7.295, 8.062, 11.813], [7.291, 8.768, 8.892], [8.755, 1.414, 7.877], [8.09, 4.033, 13.464], [9.4, 3.602, 12.603], [7.736, 3.873, 10.308], [9.544, 1.974, 12.635], [4.22, 5.561, 13.884], [2.096, 7.242, 5.48], [6.136, 8.044, 8.002], [7.091, 1.838, 5.748], [2.717, 4.877, 13.965], [9.135, 4.276, 7.097], [0.604, 6.722, 5.968], [6.324, 7.329, 6.538], [3.176, 3.6, 8.732], [1.282, 1.242, 11.548], [0.053, 9.868, 12.291], [7.417, 2.351, 9.866], [7.843, 4.937, 9.115], [9.776, 2.42, 5.602], [7.76, 8.09, 10.246], [1.693, 8.338, 9.389], [1.421, 3.504, 6.767], [3.222, 7.095, 7.803], [9.178, 3.968, 11.043], [3.409, 7.758, 6.325], [8.639, 8.682, 7.932], [6.57, 3.655, 12.91], [4.869, 7.239, 5.816], [4.209, 7.902, 10.317], [10.0, 7.893, 5.703], [8.78, 8.806, 6.284], [2.63, 9.525, 11.412], [7.026, 10.352, 9.139], [6.582, 4.161, 11.373], [1.852, 3.913, 12.995], [6.518, 2.028, 12.978], [1.885, 5.708, 9.693], [5.224, 0.85, 7.156], [3.758, 9.966, 8.842], [0.261, 4.455, 12.997], [2.428, 3.862, 11.463], [0.204, 5.249, 5.347], [0.657, 6.54, 7.585], [3.091, 8.998, 9.961], [5.748, 2.313, 6.635], [9.34, 0.641, 10.3], [-0.305, 5.265, 20.748], [5.89, 8.716, 17.086], [6.941, 1.778, 24.48], [3.326, 5.349, 17.02], [3.833, 3.431, 20.358], [1.363, 1.633, 18.949], [3.678, 7.074, 20.325], [5.206, 3.236, 18.844], [8.003, 1.828, 20.434], [1.691, 5.283, 24.473], [6.489, 8.781, 19.246], [9.382, 1.781, 24.423], [4.388, 3.1, 16.048], [6.943, 5.277, 24.475], [1.684, 8.782, 24.477], [9.336, 7.034, 22.466], [8.087, 7.03, 24.052], [2.533, 0.015, 18.64], [5.5, 8.778, 22.952], [0.07, 1.846, 20.787], [8.088, 0.027, 24.055], [5.253, 1.741, 20.829], [6.614, 3.525, 22.663], [6.476, 1.051, 16.917], [7.975, 8.764, 20.666], [2.834, 0.029, 24.053], [4.086, 0.028, 22.468], [6.616, 0.026, 22.666], [9.108, 0.011, 20.342], [4.087, 7.027, 22.466], [2.834, 7.031, 24.05], [2.837, 3.53, 24.054], [6.522, 1.594, 19.036], [4.349, 0.506, 12.692], [1.095, 4.074, 16.129], [0.251, 5.283, 22.946], [4.336, 7.138, 16.903], [-0.13, 7.27, 18.766], [5.501, 5.277, 22.951], [6.615, 7.029, 22.664], [4.086, 3.528, 22.47], [9.338, 0.029, 22.467], [6.079, -0.297, 14.624], [9.383, 5.282, 24.42], [2.269, 9.998, 15.939], [7.645, 4.486, 19.768], [7.826, 2.795, 17.814], [1.364, 7.033, 22.658], [1.366, 0.032, 22.661], [5.2, 8.778, 20.844], [5.5, 1.775, 22.953], [1.181, 8.822, 18.874], [0.248, 8.783, 22.947], [7.72, -0.114, 18.856], [3.794, -0.023, 20.362], [9.379, 8.783, 24.422], [0.251, 1.781, 22.949], [1.689, 1.782, 24.478], [5.369, 5.311, 20.683], [2.761, 3.213, 18.437], [2.833, 5.226, 20.314], [2.671, 1.762, 20.539], [4.125, 8.778, 24.42], [8.088, 3.526, 24.05], [4.131, 1.778, 24.426], [4.133, 5.282, 24.426], [6.936, 8.778, 24.485], [1.365, 3.531, 22.663], [2.619, 8.796, 20.587], [9.286, 3.433, 20.392], [9.337, 3.527, 22.464], [9.252, 7.138, 20.34], [1.93, 10.12, 13.947], [4.183, 3.906, 17.388], [5.134, 7.12, 18.918], [7.543, 6.876, 19.128], [5.825, 5.169, 17.589], [9.028, 4.971, 16.863], [10.569, 7.51, 13.267], [-0.01, 0.117, 18.904], [6.392, 5.503, 19.186], [0.901, 9.06, 16.879], [1.251, 5.369, 18.304], [5.206, -0.028, 18.942], [5.287, 4.372, 13.531], [4.818, 6.345, 15.113], [5.896, 0.358, 13.031], [0.909, 2.613, 15.482], [9.667, 2.475, 15.569], [-0.021, 8.799, 20.796], [2.706, 7.435, 18.452], [9.192, 3.399, 17.097], [-0.159, 3.21, 18.546], [1.668, 2.527, 13.856], [1.451, 1.459, 16.635], [5.575, -0.182, 16.338], [3.329, 8.386, 15.848]]}, "run_times": ["melt and quench of 2 cells with the learned potential PET-MAD, 64 runs (169 atoms): 2,301 to 7,429 s each on 4 vCPUs (AMD EPYC, Intel Xeon).", "r²SCAN relaxation, 128 runs (169 atoms): 111 to 795 s each on 16 vCPUs (AMD EPYC, Intel Xeon).", "HSE06 single point, 4 runs (169 atoms): 723 to 1,147 s each on 16 vCPUs (AMD EPYC, Intel Xeon)."]}